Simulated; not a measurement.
{"formula": "Sr3Fe3NbSi2O14", "space_group": "P321", "property": "surface energy and band edges", "of": {"face": "(1 0 -1 1)", "terminations": ["O (out of FeO2), with SrO at 0.27 Å beneath it as cut", "FeO (out of FeO2), with O at 0.22 Å beneath it as cut"]}, "method": {"name": "r²SCAN+U (U = 2.5 eV on Fe) on a slab", "program": "dft"}, "notes": ["The cut shares one plane's atoms unevenly between the two sides, and a face that ends in a whole plane can have very different values.", "The cut breaks 13.6 Sr–O (2.55 to 2.94 Å) and 5.4 Fe–O (1.87 to 1.91 Å) bonds per nm², for the two new faces together.", "The slab's two sides differ, so its energy and stress are their means, and any pair of numbers is in the order of the terminations.", "With a U, the d or f electrons at a face may have several states, and no other was sought.", "The slab is bare and stoichiometric. A learned potential (PET-OMat) chose its cut and starting positions, from which r²SCAN+U relaxed it, with its middle held.", "The remaining notes are on the crystal's structure and ground state.", "In our tests on oxides, the gap in r²SCAN with a U missed measured ones by 0.5 eV on average, and was about as often too wide as too narrow.", "r²SCAN+U can choose the wrong magnetic order, or give one to a crystal that really has none."], "caution": "The crystal's structure or ground state is in some doubt; see the notes after the results.", "values": {"mean_surface_energy_J_per_m2": null, "ionisation_energy_eV": null, "electron_affinity_eV": null}, "structure": {"cell": {"a": 8.321, "c": 5.141}, "sites": [["Sr", "3e", 0.4302, 0, 0], ["Fe", "3f", 0.7519, 0, 0.5], ["Nb", "1a", 0, 0, 0], ["Si", "2d", "1/3", "2/3", 0.4605], ["O", "2d", "1/3", "2/3", 0.7718], ["O", "6g", 0.0842, 0.2188, 0.7689], ["O", "6g", 0.1669, 0.6923, 0.3289]], "relaxed_in": "r²SCAN+U (U = 2.5 eV on Fe)", "starting_structure": "a calculated one from the Materials Cloud three-dimensional crystals database, as copied in the data set Massive Atomic Diversity", "slab": {"atoms": 115, "thickness_A": 20.9, "surface_cell": {"a": 8.32, "b": 9.78, "gamma": 115.1}}}, "ground_state": {"method": "r²SCAN+U", "program": "dft", "energy_above_hull_meV_per_atom": 13, "magnetic_order": "ferrimagnetic", "kind_of_order_is_decided_in_this_method": false}, "notes_on_the_results": {"notes": ["The slab, or the cell that it's set against, may not have kept the crystal's state of spins and orbitals, since the slab has under a quarter of that cell's gap. More than 3.5 Å below the face, neighbouring atoms move 0.5 Å against each other as the slab relaxes, so it may no longer be a piece of this crystal. So its figures are unreliable, and none is given as a value.", "The remaining notes are on the crystal's structure and ground state.", "The magnetic order is undecided, since most of the net moment is that of Fe spins, alone or in chains or layers, on which the other spins' couplings largely cancel, and no order was obtained that differs only in that these alternate.", "A non-collinear magnetic order, of which none was calculated, is likely to be lower.", "In its magnetic order, a distortion shifts atoms by up to 0.02 Å, which is averaged out in the structure that is given."], "on_the_method": {"known_error": "None applies, since it gives no value."}}, "run_times": {"this_property": ["The learned potential PET-OMat, first guess at the structure, which DFT may not use (23 atoms): 16 s on 4 vCPUs (AMD EPYC).", "The learned potential PET-OMat, screening and relaxations of candidate slabs, 4 runs: from 1.7 min (at most 96 atoms, 1 face) to 7.2 min (at most 200 atoms, 4 faces) on 16 vCPUs (Intel Xeon), summing to 17 min.", "r²SCAN+U relaxation in a fixed cell, 6 runs (spin-polarised, cell with vacuum): from 94 s (46 atoms, 8 k-points, 8 steps) to 31 min (115 atoms, 24 k-points, 9 steps) on 16 vCPUs (AMD EPYC), summing to 68 min.", "r²SCAN+U relaxation in a fixed cell (115 atoms, 20 k-points, spin-polarised, cell with vacuum, 7 steps): 10 min on 32 vCPUs (AMD EPYC).", "r²SCAN+U single point, 13 runs (spin-polarised): from 20 s (23 atoms, 48 k-points) to 12 min (69 atoms, 44 k-points, cell with vacuum) on 16 vCPUs (AMD EPYC), summing to 53 min.", "r²SCAN+U single point, 4 runs (115 atoms, spin-polarised, cell with vacuum): from 14 min (42 k-points) to 18 min (44 k-points) on 32 vCPUs (AMD EPYC), summing to 66 min.", "r²SCAN+U single point with band energies, 2 runs (115 atoms, spin-polarised, cell with vacuum): 12 min (42 k-points, bands at 17 k-points) and 19 min (44 k-points, bands at 22 k-points) on 32 vCPUs (AMD EPYC).", "r²SCAN+U single point with band energies (23 atoms, 30 k-points, bands at 1 k-point, spin-polarised): 45 s on 4 vCPUs (AMD EPYC).", "HSE06 single point with band energies (23 atoms, 30 k-points, bands at 2 k-points, spin-polarised): 1.7 min on 16 vCPUs (AMD EPYC).", "HSE06 single point (69 atoms, 8 k-points, spin-polarised, cell with vacuum): 4.0 h on 32 vCPUs (AMD EPYC).", "Together these used 222 vCPU-hours.", "These runs were for 4 cuts of its faces together."]}}